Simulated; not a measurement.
{"formula": "CoPdSe4", "space_group": "P2/m", "property": "plasma frequency and Fermi velocity", "method": {"name": "r²SCAN+rVV10", "program": "The DFT code and BoltzTraP2 26.3.1", "known_error": "In our tests on 28 metals, its plasma frequencies missed the measured ones by 13% in the median and were mostly too high, most of all in the magnets Fe and FeSn, at 1.7 and 2.6 times the measured."}, "notes": ["BoltzTraP2 interpolated the bands from 1330 irreducible k-points. The sums over the Fermi surface are at 300 K, without spin–orbit coupling. The plasma frequency is Drude's, unscreened. All electrons are taken to have one mean free path λ, which isn't calculated. Correlations that make electrons heavier are left out."], "values": {"plasma_frequency_eV": 3.76, "rms_fermi_velocity_1e5_m_per_s": 6.28, "resistivity_times_mean_free_path_1e-16_ohm_m2": 23.5, "lowest_plasma_frequency_eV": 2.7, "highest_plasma_frequency_eV": 4.73, "resistivity_times_mean_free_path_along_best_axis_1e-16_ohm_m2": 15.9, "resistivity_times_mean_free_path_along_worst_axis_1e-16_ohm_m2": 41.0}, "structure": {"cell": {"a": 4.932, "b": 3.598, "c": 6.364, "beta": 93.55}, "sites": [["Co", "1a", 0, 0, 0], ["Pd", "1f", 0, 0.5, 0.5], ["Se", "2m", 0.2531, 0, 0.3264], ["Se", "2n", 0.2518, 0.5, 0.8643]], "relaxed_in": "r²SCAN+rVV10", "starting_structure": "a calculated one from the Alexandria database"}, "ground_state": {"method": "r²SCAN+rVV10", "program": "dft", "energy_above_hull_meV_per_atom": 16, "magnetic_order": "none"}, "notes_on_the_results": {"notes": ["The plasma frequency is 4.73 eV at 9° from [101], 3.58 along b and 2.70 at 23° from [10−1], with a root mean square of 3.76. On their own k-mesh, these sums have 0.26 states per eV and atom at the Fermi level.", "The resistivity times λ is 15.9 × 10⁻¹⁶ Ω m² at 9° from [101], 24.7 along b and 41.0 at 24° from [10−1], with a harmonic mean of 23.5."]}, "run_times": {"this_property": ["r²SCAN+rVV10 single point with band energies, 5 runs (6 atoms, 384 k-points): from 10 s (bands at 180 k-points) to 16 s (bands at 1,330 k-points) on 16 vCPUs (AMD EPYC), summing to 59 s.", "BoltzTraP2, band interpolation and Boltzmann transport, 3 runs (6 atoms, 4 bands): from 5 s (180 irreducible k-points) to 8 s (1,330 irreducible k-points) on 4 vCPUs (AMD EPYC), summing to 19 s.", "Together these used 17 vCPU-minutes."]}}